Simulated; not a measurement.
{"formula": "Sc6AgAu5", "space_group": "Cmmm", "property": "Bader charges", "method": {"name": "r²SCAN, with Bader's analysis of the density", "program": "our DFT code", "known_error": "In our tests on over 100 crystals, our DFT code's and VASP's mean charges of an element differed by 0.01 e in the median, and by about 0.3 e at most, in perchlorates, where our DFT code's match a calculation with all the electrons."}, "notes": ["Sites are numbered by element in the order of the structure's list, and are given only where an element's atoms differ by 0.05 e or more.", "A Bader charge is not an oxidation state: in a salt it's usually smaller, and in an alloy it also counts how the atoms share the space.", "Our own script averages the atoms' charges, and gives any maximum of the density on a bond between two like atoms of a non-metal or metalloid to those atoms.", "Electrons between the atoms, as in an electride, count as an atom's unless the density has a maximum there.", "The values leave out spin–orbit coupling."], "values": {"mean_charges_e": {"Sc": 1.64, "Ag": -1.1, "Au": -1.75}, "charges_of_unlike_sites_e": {"Au1": -1.8, "Au2": -1.83, "Au3": -1.65}, "mean_basin_volumes_Å3": {"Sc": 11.2, "Ag": 24.0, "Au": 28.5}}, "structure": {"cell": {"a": 4.77, "b": 14.442, "c": 6.783}, "sites": [["Sc", "4k", 0, 0, 0.2577], ["Sc", "8n", 0, 0.3316, 0.248], ["Ag", "2b", 0.5, 0, 0], ["Au", "2c", 0.5, 0, 0.5], ["Au", "4i", 0, 0.1531, 0], ["Au", "4j", 0, 0.1717, 0.5]], "relaxed_in": "r²SCAN", "starting_structure": "a calculated one from the Alexandria database"}, "ground_state": {"method": "r²SCAN", "program": "our DFT code", "energy_above_hull_meV_per_atom": 3, "magnetic_order": "none"}, "run_times": {"this_property": ["Our DFT code, r²SCAN single point with Bader charges (12 atoms, 384 k-points): 13 s on 16 vCPUs (AMD EPYC)."]}}